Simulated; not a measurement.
{"formula": "Fe2Pd8As", "space_group": "C2/m", "property": "magnetic ground state among collinear orders", "method": {"name": "r²SCAN", "program": "dft", "known_error": "On metals of V to Ni other than oxides and halides in our tests, it told rightly whether a magnet has a net moment or is an antiferromagnet in 82 of 96, made strong magnets' net moments 14% too large on average, and gave moments to 13 of 22 that have no magnetic order. Its competing phases and elements may have used any of our builds. Put on one zero, their energies agreed within 0.13 meV per atom in nine of ten, but about one magnetic run in fifty ended in another state."}, "notes": ["The moments are spins alone, and a site's is that within a sphere whose radius is about 0.4 of its atom's shortest bond.", "A label such as Pd1 counts that element's sites, in the structure's order.", "Moments that are too large can reverse the polarisation's sign, as they do in iron.", "r²SCAN puts the magnetic metals Cr, Fe and Co too low in energy beside many of their compounds, so one that has been made can seem unstable, most of all where that element is among its competing phases.", "In our tests r²SCAN made most magnetic metals' net moments too large, a few by over half. A weak moment can be several times too large, and even a large one may not be real."], "caution": "Some of these results are doubtful; see the notes after them.", "structure": {"cell": {"a": 13.809, "b": 4.082, "c": 5.888, "beta": 102.85}, "sites": [["Fe", "4i", 0.2836, 0, 0.3419], ["Pd", "4i", 0.097, 0, 0.4583], ["Pd", "4i", 0.1717, 0, 0.9278], ["Pd", "4i", 0.337, 0, 0.7718], ["Pd", "4i", 0.462, 0, 0.2459], ["As", "2a", 0, 0, 0]], "relaxed_in": "r²SCAN", "starting_structure": "a calculated one from the Alexandria database"}, "values": {"magnetic_order": "ferromagnetic", "kind_of_order_is_decided_in_this_method": true, "net_moment_μB_per_formula_unit": 8.34, "magnetisation_T": 0.6, "site_moments_μB": {"Fe": 3.5, "Pd1": 0.17, "Pd2": 0.19, "Pd3": 0.31, "Pd4": 0.11}, "spin_polarisation_at_fermi_level_percent": -38, "list_of_orders": [{"order": "parallel spins", "energy_meV_per_magnetic_atom": 0}, {"order": "spins opposed in none of the Fe–Fe pairs at 3.04 Å, none at 4.42 Å and half at 5.85 Å", "energy_meV_per_magnetic_atom": 9.9}, {"order": "spins opposed in none of the Fe–Fe pairs at 3.04 Å, all at 4.42 Å and none at 5.85 Å", "energy_meV_per_magnetic_atom": 15.0}, {"order": "spins opposed in none of the Fe–Fe pairs at 3.04 Å, none at 4.42 Å and all at 5.85 Å", "energy_meV_per_magnetic_atom": 23}, {"order": "spins opposed in all of the Fe–Fe pairs at 3.04 Å, none at 4.42 Å and none at 5.85 Å", "energy_meV_per_magnetic_atom": 76}]}, "ground_state": {"method": "r²SCAN", "program": "dft", "energy_above_hull_meV_per_atom": 64}, "notes_on_the_results": {"notes": ["By their coarse meshes of k-points, the list's energies can be several meV off.", "The polarisation is averaged over about 0.1 eV, and is negative since it favours the minority spin.", "This is the lowest state found from 15 collinear starts. The list's distances and energies, per Fe, are from rougher runs with fewer k-points, on the structure relaxed from parallel spins. With the two compared states relaxed and with the full k-points, the best other state of short period (spins opposed in none of the pairs at 3.04 Å, all at 4.42 Å and none at 5.85 Å) lies 17.8 meV per Fe higher. An order that turns over less often, as with two layers up and two down, or unevenly, as with one spin in four, lies closer to parallel spins, at +9.0 meV per Fe with the full k-points, but isn't counted as the best other state. The list leaves out further states, from +25 up."]}}